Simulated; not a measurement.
{"series": "The intrinsic stacking fault on (1 1 1) in fcc Ir, by normal strain", "what_changes": "the normal strain", "about": "These values are gathered from the members' own records, and the series may have further members that aren't given here. A pair of members is compared in the methods that have both. The methods disagree on it if two put it in opposite orders, each by more than any stated margin, and it's otherwise too close to tell if one is within that margin. Signs are counted likewise. A percentage is null where the mean size is within the margin. Agreement between methods doesn't show that they're right.", "quantities": [{"quantity": "the fault's energy, in mJ/m²", "methods_and_checks": [{"for": ["−3% of normal strain", "+3% of normal strain"], "about": "r²SCAN relaxed a member in our DFT code, with plane waves and PAW, and any other functional is a single point on that structure, scaled to its own volume but for HSE06 and TASK. The strain lies along the normal, with the plane's lattice held. Every functional's energy is at r²SCAN's constant normal stress, and counts the work done against that, which is most of the strain's effect, so their agreement on it says little. Against measured intrinsic faults in eight fcc metals, three of them from compilations, the median error was 7% (11 mJ/m²) in r²SCAN, 9% in PBEsol and 21% in RPBE. Other stackings weren't checked, nor any hcp metal but Co. The effect of strain or of carriers hasn't been checked against measurements."}, {"for": ["none"], "about": "r²SCAN relaxed a member in our DFT code, with plane waves and PAW, and any other functional is a single point on that structure, scaled to its own volume but for HSE06 and TASK. Against measured intrinsic faults in eight fcc metals, three of them from compilations, the median error was 7% (11 mJ/m²) in r²SCAN, 9% in PBEsol and 21% in RPBE. Other stackings weren't checked, nor any hcp metal but Co."}], "members": [{"member": "−3% of normal strain", "r2SCAN": 436.0, "PBEsol": 387.0, "RPBE": 353.0, "LDA": 400.0}, {"member": "none", "r2SCAN": 437.0, "PBEsol": 387.0, "RPBE": 357.0, "LDA": 398.0, "r2SCAN in VASP": 439.0}, {"member": "+3% of normal strain", "r2SCAN": 396.0, "PBEsol": 350.0, "RPBE": 315.0, "LDA": 361.0}], "agreement": {"margin": 2.0, "all methods": {"on_each_member's_sign": {"agree": 3, "disagree": 0}, "on_each_pair's_order": {"agree": 2, "disagree": 0, "too_close_to_tell": 1}}, "PBEsol against r2SCAN": {"on_each_member's_sign": {"agree": 3, "disagree": 0}, "on_each_pair's_order": {"agree": 2, "disagree": 0, "too_close_to_tell": 1}, "mean_difference": -48.3, "mean_absolute_difference_as_percent_of_the_mean_size": 11.4, "mean_absolute_difference_in_changes_between_members_as_percent_of_their_mean_size": 9.8}, "RPBE against r2SCAN": {"on_each_member's_sign": {"agree": 3, "disagree": 0}, "on_each_pair's_order": {"agree": 2, "disagree": 0, "too_close_to_tell": 1}, "mean_difference": -81.3, "mean_absolute_difference_as_percent_of_the_mean_size": 19.2, "mean_absolute_difference_in_changes_between_members_as_percent_of_their_mean_size": 7.3}, "LDA against r2SCAN": {"on_each_member's_sign": {"agree": 3, "disagree": 0}, "on_each_pair's_order": {"agree": 2, "disagree": 0, "too_close_to_tell": 1}, "mean_difference": -36.7, "mean_absolute_difference_as_percent_of_the_mean_size": 8.7, "mean_absolute_difference_in_changes_between_members_as_percent_of_their_mean_size": 9.8}}}]}